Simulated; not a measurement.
{"step": "Co(tmeda)Cl2* + O* → Co(CH3N(CH3)CH2CHN(CH3)CH3)Cl2* + OH*", "abbreviations": {"tmeda": "tetramethylethylenediamine, C6H16N2"}, "face": "Co(0001)", "about": "Part of a network of reactions for the thermal atomic layer deposition of Co on itself. The slab was cut from the crystal at rev-vdW-DF2's lattice (a = 2.478, c = 4.003 Å), and is 6.0 Å thick, with its lowest 50% of atoms held. It's a magnet in rev-vdW-DF2, with up to 1.7 μB on an atom, and the learned potentials that proposed its structures take no spin. In rev-vdW-DF2's tests of this slab with Cl, CO and an adatom, a finer k-mesh than the energies' moved an energy of adsorption by up to 0.02 eV (1.2%), a wider cell (where the site was the same) by 0.01 eV (0.7%), and more held layers by 0.02 eV (0.9%), where the percentages are of those energies' mean size. r²SCAN+rVV10 makes the clean slab a stronger magnet than rev-vdW-DF2 does (1.80 μB an atom against 1.67), and can stand apart on it: counted from CH₄ and H₂, it puts a C atom 0.67 eV higher, against at most 0.13 on the pure metals without spin.", "method": "Plane-wave PAW DFT in our DFT code. rev-vdW-DF2 made the structures and vibrations, from starts that learned potentials proposed, and r²SCAN+rVV10, optB88-vdW and RPBE are single points on those structures. optB88-vdW is close kin to rev-vdW-DF2, so their agreement shows little, and RPBE has no dispersion, so it binds large fragments too weakly. A star marks what is adsorbed. Each fragment is alone in its cell on a clean face, where a film that grows is crowded and rough. Energies are electronic, with no zero-point energy unless they say so. The slab is Co100, with its lowest 50 atoms held, in a cell of 1.33 nm² by 25 Å, with a dipole correction. Its k-mesh is 2×2 shifted for structures and 2×2 shifted for energies, which are extrapolated from a Gaussian smearing of 0.2 eV. Each energy had a search for lower electronic states. rev-vdW-DF2's also tested for a magnet, and the other methods have spin only where it found one. Wavenumbers are with the slab held still, so by the reduced mass the stretch of a bond to one of its atoms is too low, by up to about half where that atom is much the lighter. Reactants and products are each at their lowest found, and apart, from runs that aren't among those timed here. For a metal complex that any cycle doses, a whole silane, H2, O2, O3 and N2O, that is only among the forms in which it lands from the gas. Atoms count as bonded within 1.22 times the sum of their covalent radii plus 0.1 Å, and hollows of different stacking aren't told apart.", "search": "The learned potential PET-MAD began 18 scans and 40 guesses with the bonds half made, and refined the lowest, which it also tried at 24 other places. Another learned potential climbed from 32 copies of the lowest tops. A second search began from a low pose of Co(tmeda)Cl2* that DFT had relaxed. DFT tried 7 of the lowest paths, and a lower one may exist. Moves between sites and conformers are taken to be faster than the step. One calculator jumped between all these structures, which is the likely cause of any warning on its trajectory's energy.", "known_errors": ["Against 15 barriers of small molecules on Ru, Rh, Ir and NiAl, derived from measurements (three are those of functionals that match molecular beams, one of them RPBE), the mean absolute error was 0.41 eV (46% of the mean size) in rev-vdW-DF2, 0.50 (55%) in r²SCAN+rVV10, 0.35 (39%) in optB88-vdW and 0.16 (18%) in RPBE. On average rev-vdW-DF2 put the 7 from the gas 0.56 eV (77%) too low, the 5 splittings on the surface 0.29 eV (31%) too low and the 3 recombinations 0.28 eV (22%) too high. In rev-vdW-DF2, 29 differences between them of over 0.2 eV (0.87 on average) were 58% off, and 86% had the right sign. So rev-vdW-DF2 missed our pass mark (0.2 eV and 25%, with differences under 50% off and 85% right in sign). RPBE met it. Trends between faces are barely tested. No measured case had a halogen, a precursor or a large ligand, or was on Mo or a silicide.", "In all 26 whole reactions that were checked against tabulated enthalpies (of metal halides, carbonyls and RuO₄), all four methods put the way from the gaseous precursor to the film too far uphill, by a mean 1.6 to 1.9 eV a molecule (47% to 57% of the mean size). Their spread doesn't show this error, and how it's shared among the steps is unknown.", "A random 162 steps were searched again on PET-MAD alone, about three times as hard and from another seed. In rev-vdW-DF2 its top was over 0.1 eV lower (about 14% of a typical barrier) in 24, and that much higher in 11. Only 10 of the lower ones were converged saddles that lead to the products, and those were at most 0.5 eV lower.", "As a test of the program alone, VASP made r²SCAN+rVV10 single points on the same structures for 1099 steps of smaller fragments without spin. Its barriers differed from our DFT code's by a mean 0.004 eV (0.6% of their mean size), and by at most 0.03."], "outcome": "The top is a saddle that was converged on DFT's forces, with a negative curvature along its mode. DFT relaxations from its two sides gave the structures before and after it. Those could stop at 0.05 eV/Å, so either may be a shelf and no true minimum.", "top_above_the_reactants_eV": {"rev-vdW-DF2": 2.7, "r²SCAN+rVV10": 2.85, "optB88-vdW": 2.74, "RPBE": 2.5, "range": "0.35 eV, 13% of their mean size (0.15 eV without RPBE)"}, "reaction_energy_eV": {"rev-vdW-DF2": 0.59, "r²SCAN+rVV10": 0.63, "optB88-vdW": 0.65, "RPBE": 1.02, "range": "0.43 eV, 60% of their mean size (0.06 eV without RPBE)", "signs": "agree"}, "rates": {"about": "By transition-state theory, at kT/h over the highest in free energy of the top and the two sides, with no tunnelling, diffusion or count of equivalent paths. Where two fragments meet, a constant is per site, and is to be multiplied by both coverages. The adsorbate's atoms vibrate harmonically on a rigid slab, with imaginary modes and those under 50 cm⁻¹ raised to that, which understates the entropy of what is loosely bound.", "°C": [200, 300, 400], "forward": {"rev-vdW-DF2_zero_point_change_to_the_top_eV": -0.26, "rev-vdW-DF2_prefactor_over_the_top_at_300_°C_per_s": "1.7e+14", "log10_rate_constant_per_s": {"rev-vdW-DF2": [-11.9, -7.2, -3.9], "r²SCAN+rVV10": [-13.5, -8.5, -5.0], "optB88-vdW": [-12.3, -7.5, -4.2], "RPBE": [-9.7, -5.4, -2.4], "range": [3.8, 3.1, 2.6], "range_without_RPBE": [1.6, 1.3, 1.1]}}, "backward": {"rev-vdW-DF2_zero_point_change_to_the_top_eV": -0.18, "rev-vdW-DF2_prefactor_over_the_top_at_300_°C_per_s": "2.3e+14", "log10_rate_constant_per_s": {"rev-vdW-DF2": [-6.3, -2.6, 0.0], "r²SCAN+rVV10": [-7.4, -3.5, -0.8], "optB88-vdW": [-6.0, -2.4, 0.2], "RPBE": [0.5, 3.0, 4.7], "range": [7.9, 6.5, 5.5], "range_without_RPBE": [1.4, 1.1, 1.0]}}}, "in_rev-vdW-DF2": {"apart": {"Co(tmeda)Cl2*": "Co to 2 Co; Cl to 3 Co (×2)", "O*": "O to 3 Co", "Co(CH3N(CH3)CH2CHN(CH3)CH3)Cl2*": "Co to 3 Co; N to 1 Co; C to 1 Co; Cl to 2 Co; Cl to 1 Co", "OH*": "O to 3 Co"}, "along_the_path": {"before": {"eV_against_the_top_on_the_structures_mesh": -2.0, "parting_C14–H15_Å": 1.1, "forming_H15–O28_Å": 2.88, "bonded": "Co to 3 Co; Cl to 2 Co (×2); O to 3 Co"}, "top": {"eV_against_the_top_on_the_structures_mesh": 0.0, "parting_C14–H15_Å": 1.75, "forming_H15–O28_Å": 1.07, "bonded": "Co to 3 Co; Cl to 3 Co; Cl to 1 Co; O to 3 Co"}, "after": {"eV_against_the_top_on_the_structures_mesh": -1.61, "parting_C14–H15_Å": 3.57, "forming_H15–O28_Å": 0.97, "bonded": "Co to 3 Co; Cl to 3 Co (×2); O to 3 Co"}}, "at_the_top": {"bonds_to_the_slab_Å": {"Co1–Co(s)": [2.25, 2.69, 2.72], "Cl26–Co(s)": [2.41, 2.43, 2.58], "Cl27–Co(s)": [2.3], "O28–Co(s)": [1.98, 1.98, 1.99]}, "own_bonds_Å": {"C2–N6": 1.46, "N6–C7": 1.45, "N6–C11": 1.48, "C11–C14": 1.5, "Co1–N17": 2.05, "C14–N17": 1.46, "N17–C18": 1.49, "N17–C22": 1.49, "Co1–Cl26": 2.4, "Co1–Cl27": 2.27}, "bader_charge_e": -1.18, "bader_charges_e": {"Co1": 0.64, "C2": 0.34, "N6": -0.93, "C7": 0.32, "C11": 0.32, "C14": 0.08, "N17": -0.98, "C18": 0.28, "C22": 0.29, "Cl26": -0.55, "Cl27": -0.53, "O28": -1.1}, "work_function_eV": {"clean": 5.22, "with_it": 4.14}, "d_band_centre_of_the_bonded_atoms_when_clean_eV": -1.39, "moment_of_the_cell_μB": {"clean": 165.6, "with_it": 167.55}, "largest_move_of_a_slab_atom_Å": 0.14, "wavenumbers_cm-1": "587i 34 47 50 59 67 78 99 101 107 124 131 143 164 172 187 193 222 251 256 262 266 282 292 301 318 340 360 397 426 431 461 511 605 763 812 883 974 975 988 1025 1034 1059 1064 1078 1092 1113 1137 1145 1177 1221 1226 1261 1284 1332 1373 1380 1400 1405 1409 1414 1415 1423 1427 1437 1440 1453 1462 1712 2716 2792 2797 2822 2893 2913 2939 2942 2953 2964 2998 3000 3011 3022 3048", "structure_Å": "Co1 0.00 0.00 2.02; C2 -2.62 -2.80 5.73; H3 -3.66 -3.19 5.64; H4 -2.60 -2.05 6.54; H5 -1.97 -3.63 6.02; N6 -2.13 -2.20 4.49; C7 -2.07 -3.19 3.44; H8 -1.69 -2.74 2.51; H9 -1.38 -4.00 3.72; H10 -3.07 -3.64 3.21; C11 -2.97 -1.05 4.10; H12 -3.95 -1.41 3.71; H13 -3.21 -0.49 5.03; C14 -2.42 -0.10 3.09; H15 -3.73 0.73 2.25; H16 -2.36 -0.47 2.04; N17 -1.29 0.77 3.41; C18 -0.71 0.57 4.76; H19 -1.41 0.92 5.54; H20 0.22 1.15 4.83; H21 -0.50 -0.50 4.91; C22 -1.60 2.21 3.24; H23 -2.04 2.39 2.25; H24 -2.32 2.53 4.01; H25 -0.67 2.80 3.33; Cl26 1.70 1.69 2.05; Cl27 1.10 -1.95 2.38; O28 -4.29 1.02 1.39; Co(s) 1.85 0.32 0.05; Co(s) 0.60 -1.83 0.14; Co(s) -0.69 0.31 -0.10; Co(s) 0.59 2.49 0.06; Co(s) 3.10 2.48 0.03; Co(s) -5.61 0.29 0.11; Co(s) -3.09 0.31 -0.03; Co(s) -4.34 2.52 0.09"}}, "notes": ["Whatever has over nine atoms other than H is in a wider cell than the rest. Each energy is taken against its own cell's clean slab.", "Past the top further bonds part, to give Co(CH3N(CH3)CH2CHN(CH3)CH3)Cl* + OH* + Cl*, so the path doesn't end at the equation's products, and any backward rate follows only from detailed balance."], "doubts": ["Some of these results are doubtful; see the notes after them."], "notes_on_the_results": {"doubts": ["Co(tmeda)Cl2* is 1.76 eV higher in rev-vdW-DF2 in the lowest pose found with no bond past the usual limit.", "The top changes the cell's moment by +2.0 μB in rev-vdW-DF2, but by +4.1 in r²SCAN+rVV10, so their magnetic states may differ."]}, "run_times": ["a search for a fragment's poses with the learned potential PET-MAD (127 atoms): 2,155 s on 16 vCPUs (AMD EPYC).", "a search for a step's saddles with the learned potential PET-MAD, 2 runs (128 atoms): 3,167 to 4,908 s each on 16 vCPUs (Intel Xeon).", "rev-vdW-DF2 search for a saddle and its ends in our DFT code, with the learned potential PET-MAD choosing the steps, 3 runs (128 atoms): 6,524 to 38,572 s each on 16 vCPUs (AMD EPYC, Intel Xeon).", "rev-vdW-DF2 relaxation of a slab in our DFT code (100 atoms): 225 s on 16 vCPUs (AMD EPYC).", "rev-vdW-DF2 single point on a slab in our DFT code, with a search for lower electronic states, 3 runs (100 to 128 atoms): 552 to 1,368 s each on 16 vCPUs (Intel Xeon).", "r²SCAN+rVV10 single point on a slab in our DFT code, with a search for lower electronic states, 2 runs (100 to 128 atoms): 829 to 836 s each on 16 vCPUs (AMD EPYC, Intel Xeon).", "optB88-vdW single point on a slab in our DFT code, with a search for lower electronic states, 2 runs (100 to 128 atoms): 289 to 459 s each on 16 vCPUs (AMD EPYC, Intel Xeon).", "RPBE single point on a slab in our DFT code, with a search for lower electronic states, 2 runs (100 to 128 atoms): 297 to 426 s each on 16 vCPUs (AMD EPYC).", "searches for saddles and their ends with a learned potential, and not DFT (128 atoms): 33 s on one shared H100.", "rev-vdW-DF2 relaxation of a held top in our DFT code, with the learned potential PET-MAD choosing the steps, 2 runs (128 atoms): 941 to 1,611 s each on 16 vCPUs (Intel Xeon).", "rev-vdW-DF2 force constants of an adsorbate by finite differences in our DFT code, 5 runs (128 atoms): 1,567 to 5,113 s each on 16 vCPUs (AMD EPYC, Intel Xeon)."]}